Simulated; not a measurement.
{"formula": "TiMo4Cr", "space_group": "C2/m", "property": "magnetic moments under pressure", "method": {"name": "r²SCAN, from cells of slightly less and more volume with the shape and atoms relaxed, at 0 K", "program": "dft", "known_error": "In our tests of r²SCAN on three strongly magnetic metals, the net moment's fall with pressure was within 12% of the measured one in two of them, but three times too small in YFe₂, and in 29 crystals whose d ln m/d ln V was 1 or more, another meta-GGA found no magnetic order in half, and typically differed by a factor of two in the rest."}, "notes": ["The remaining notes are on the crystal's structure and ground state.", "r²SCAN puts the magnetic metals Cr, Fe and Co too low in energy beside many of their compounds, so one that has been made can seem unstable, most of all where that element is among its competing phases.", "r²SCAN can give a metal moments that are too large, or that the real one lacks, and can choose the wrong order."], "structure": {"cell": {"a": 9.31, "b": 4.393, "c": 5.381, "beta": 125.1}, "sites": [["Ti", "2a", 0, 0, 0], ["Mo", "4i", 0.329, 0, 0.6591], ["Mo", "4i", 0.3372, 0, 0.1666], ["Cr", "2c", 0, 0, 0.5]], "relaxed_in": "r²SCAN", "starting_structure": "a calculated one from the Alexandria database"}, "values": {"log_moment_slope_with_log_volume": 21.2, "hydrostatic_bulk_modulus_GPa": 203}, "ground_state": {"method": "r²SCAN", "program": "dft", "energy_above_hull_meV_per_atom": 103, "magnetic_order": "antiferromagnetic"}, "notes_on_the_results": {"notes": ["With 2% less and more volume (steps of 0.02 in ln V), and the shape and atoms relaxed, in the same magnetic order, the pressure changes by +4.26 and −3.86 GPa, which is a bulk modulus of 203 GPa. Each 1% of volume changes a by 0.33%, b by 0.33% and c by 0.34%, and the angles too.", "The integral of the spin density's size, which is 0.34 μB per atom, changes by −50.36% when squeezed and by +34.30% when stretched, so d ln m/d ln V is 21.17."]}, "run_times": {"this_property": ["r²SCAN relaxation in a fixed cell, 8 runs (12 atoms, 486 k-points, spin-polarised): from 49 s (3 steps) to 3.5 min (5 steps) on 16 vCPUs (Intel Xeon), summing to 16 min."]}}